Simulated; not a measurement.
{"formula": "BaSr2Mg2", "space_group": "P4/mbm", "property": "optical response and colour of a metal", "method": {"name": "r²SCAN", "program": "dft", "known_error": "In our tests on 21 metals, its reflectance near 633 nm missed the measured one by 4 percentage points in the median, but by 19 to 28 in copper, TiN and AuAl₂, and in an earlier test by 38 in VN."}, "notes": ["The spectrum is that of independent particles, without local fields or spin–orbit coupling. The free electrons' damping isn't calculated, but taken as 0.1 eV. The transitions between bands are smeared by 0.1 eV, and their lifetimes, which would smooth peaks and dips, are left out.", "A reflectance is a flat surface's at normal incidence, and the colour is that of its mirror reflection in daylight. They and ε are means over polarisations. The film is free-standing and has that mean ε, and the sunlight is AM1.5G. The sphere is far smaller than the wavelength, and a value for a range is a mean over photon energy.", "The lowest plasmon is taken as the first energy at which ε₁ rises through zero with an ε₂ under 2, or under 5 if that zero is sharp. The strongest peak of energy loss can lie far higher. Over 8 eV ε₁ often grazes zero, so the plasmon can be many eV wide, and another zero could have counted. Its energy hasn't been tested against measurement."], "values": {"unscreened_plasma_energy_of_free_electrons_eV": 2.97, "least_unscreened_plasma_energy_over_polarisations_eV": 2.7, "polarisation_of_plasmon_and_onset": "along c", "lowest_plasmon_eV": 8.31, "interband_onset_eV": null, "reflectance_percent": {"450 nm": 50, "550 nm": 52, "633 nm": 57, "650 nm": 57}, "permittivity_at_633_nm": {"ε1": -5.7, "ε2": 9.6}, "interband_ε2": {"0.5 eV": 57, "0.75 eV": 49, "1 eV": 27, "1.25 eV": 18, "1.5 eV": 12, "2 eV": 9.1, "3 eV": 5.9, "5 eV": 1.8}, "plasmonic_quality_−ε1/ε2_at_633_nm": 0.59, "colour_CIELAB": {"L*": 78, "a*": 5, "b*": 3, "C*": 6}, "sunlight_absorbed_by_an_opaque_piece_percent": 38, "daylight_through_a_10_nm_film_percent": 46, "width_of_hyperbolic_range_eV": 0.0, "absorption_of_a_small_sphere_in_water_um2_per_um3": {"400 to 700 nm": 36, "700 to 1350 nm": 8.1}, "mean_interband_ε2_from_800_to_2500_nm": 31}, "structure": {"cell": {"a": 10.183, "c": 3.97}, "sites": [["Ba", "2a", 0, 0, 0], ["Sr", "4g", 0.1318, 0.6318, 0], ["Mg", "4h", 0.3365, 0.8365, 0.5]], "relaxed_in": "r²SCAN", "starting_structure": "a calculated one from the Alexandria database"}, "ground_state": {"method": "r²SCAN", "program": "dft", "energy_above_hull_meV_per_atom": 68, "magnetic_order": "none"}, "notes_on_the_results": {"notes": ["The free electrons' plasma energy is 2.97 eV (2.7 across c and 3.4 along c). The plasmon is given for light polarised along c, where the crystal conducts best. With the transitions between bands, the lowest plasmon lies at 8.31 eV, where that polarisation's ε₁ rises through zero and ε₂, with the free electrons' part, is 0.25.", "For light polarised along c, the ε₂ of the transitions between bands is already over 1 at 0.3 eV, the lowest energy that is looked at, so no onset is given. A clear window, in which it stays under 1 just above the plasmon, is looked for only where the plasmon lies under 5 eV.", "At 633 nm, depending on the polarisation, it reflects 58% across c and 54% along c, a contrast of 4 points.", "Between 0.5 and 5 eV, a small sphere of it in water absorbs with its most prominent peak at 4.66 eV, where its cross-section for each volume is 163 μm² per μm³ and ε is −2.3 + 2.3i for the polarisation that absorbs most. The sphere's plasmon needs ε₁ near −3.5 and a small ε₂."]}, "run_times": {"this_property": ["r²SCAN single point with independent-particle optics (10 atoms, 144 k-points, 72-point k-mesh for the optics, 191 bands, k·p interpolation between the k-points): 2.1 min on 4 vCPUs (Intel Xeon)."]}}